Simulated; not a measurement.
{"formula": "RbBiPo2", "space_group": "R-3m", "property": "orbital make-up of the electronic states", "method": {"name": "r²SCAN+rVV10, with Löwdin's projections of the states", "program": "our DFT code", "known_error": "In our tests on 61 crystals, our DFT code and VASP agreed within 0.05 eV on a centre and 1 point on a share nine times in ten, but another choice of orbitals often changes a share by 10 to 60% of itself, and typically moves a centre by 0.1 eV, or by 0.3 for an early metal's d and 0.7 for a metal's p."}, "notes": ["Our DFT code projects the states on free atoms' orbitals, made orthogonal by Löwdin's method, and our own script averages over energy, so counts and shares are approximate.", "A shell's centre is the mean energy of the middle 80% of its filled states, over all its element's atoms, and its marks are the means around their 10% and 90% points. Its count includes its share of the bonds, so a formally empty shell has one too.", "Energies are from the valence-band top, and states are counted down to −17 eV. A shell may have gaps between its marks, so its centre is a mean and needn't be a level. Weight in a distant band can pull a mark far out, and the centre too.", "The shares of the highest filled and the lowest empty state are means over any states that are degenerate with them. Those within 0.3 eV can differ, since a flatter band nearby can outweigh that state.", "The rest of the states lies in shells that aren't named, such as most elements' outer s, or in no orbital, as between the atoms. Most metals' empty p shells aren't projected on, so their neighbours' counts and shares take in part of that weight.", "These states are calculated without spin–orbit coupling, which would split Bi 6p, Po 6p and Rb 4p, and could mix or swap the make-up of the band edges.", "The remaining notes are on the crystal's structure and ground state.", "Nearly all the compounds of Po from which the hull is built are copies of like elements' compounds, so a missing competing phase is likelier than usual.", "Without spin–orbit coupling, the gap in r²SCAN+rVV10 of a compound of Pb, Bi or Po can be far wider than the real one, as it is in PbTe and Bi₂Te₃.", "With spin–orbit coupling a gap in r²SCAN+rVV10 is usually too narrow, so it needn't be nearer the real one than the gap without."], "structure": {"cell": {"a": 4.66, "c": 26.093}, "sites": [["Rb", "3a", 0, 0, 0], ["Bi", "3b", 0, 0, 0.5], ["Po", "6c", 0, 0, 0.2355]], "relaxed_in": "r²SCAN+rVV10", "starting_structure": "a guess, made by putting other elements into another crystal's structure, with its cell estimated from like compounds, by learned potentials and a fit to DFT's volumes"}, "values": {"filled_shells": {"Rb 4p": {"electrons_per_atom": 6.0, "centre_eV": -11.21, "lower_mark_eV": -11.4, "upper_mark_eV": -11.1}, "Bi 6s": {"electrons_per_atom": 2.0, "centre_eV": -10.15, "lower_mark_eV": -12.5, "upper_mark_eV": -4.6}, "Bi 6p": {"electrons_per_atom": 2.6, "centre_eV": -2.6, "lower_mark_eV": -7.1, "upper_mark_eV": -1.5}, "Po 6p": {"electrons_per_atom": 4.6, "centre_eV": -1.26, "lower_mark_eV": -3.4, "upper_mark_eV": -0.2}}, "shares_within_0.3_eV_of_the_valence_band_top_percent": {"Po 6p": 91, "Bi 6s": 6, "Bi 6p": 1, "the rest": 2}, "shares_within_0.3_eV_of_the_conduction_band_bottom_percent": {"Bi 6p": 58, "Po 6p": 15, "the rest": 26}, "shares_of_the_highest_filled_state_percent": {"Po 6p": 92, "Bi 6s": 5, "Bi 6p": 1, "the rest": 2}, "shares_of_the_lowest_empty_state_percent": {"Bi 6p": 65, "Po 6p": 4, "the rest": 32}}, "ground_state": {"method": "r²SCAN+rVV10", "program": "our DFT code", "energy_above_hull_meV_per_atom": 0, "magnetic_order": "none"}, "notes_on_the_results": {"notes": ["The highest energy at which Rb 4p holds most of the states is −10.96 eV, and the next band begins 0.40 eV above that.", "The remaining notes are on the crystal's structure and ground state.", "Spin–orbit coupling takes the ground state's density of states at the Fermi level from 0.00 to 0.10 per eV per atom."]}, "run_times": {"this_property": ["Our DFT code, r²SCAN+rVV10 single point with density of states (4 atoms, 8×8×8 k-mesh, 14×14×14 k-mesh for the density of states): 27 s on 16 vCPUs (Intel Xeon)."]}}